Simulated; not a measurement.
{"formula": "Rb3MnCr2Cl9", "space_group": "P-3m1", "property": "relaxed structure and formation energy", "method": {"name": "r²SCAN+U+rVV10 (U = 1.7 eV on Mn and 1 eV on Cr)", "program": "dft", "known_error": "On oxides and halides with a U in our tests, it missed measured formation enthalpies by 0.03 eV per atom and volumes by 2% on average. Its competing phases and elements may have used any of our builds. Put on one zero, their energies agreed within 0.13 meV per atom in nine of ten, but about one magnetic run in fifty ended in another state."}, "notes": ["A learned potential took the relaxation's first steps, and DFT finished it. No distortion of lower symmetry was looked for, except any that an order of spins or orbitals brings, so the crystal may be unstable against one.", "The hull is built from a list of measured and predicted phases of these elements, in the same method. Most of those were relaxed by a learned potential and then loosely by DFT, which in a few left the potential's cell as it was.", "The energies of the metals with a U, and of O₂, F₂ and Cl₂, each have a shift that is fitted to measured formation enthalpies.", "The states at the Fermi level are averaged over about 0.1 eV.", "A label such as Rb1 counts that element's sites, in the structure's order.", "The formation energy is relative to bcc Rb, Mn's fitted energy, Cr's fitted energy and Cl₂'s fitted energy.", "Our list of phases has no other structure of this formula, so none was compared.", "r²SCAN+U+rVV10 can choose the wrong magnetic order, or give one to a crystal that really has none."], "caution": "Some of these results are doubtful; see the notes after them.", "values": {"formation_energy_eV_per_atom": -1.801, "energy_above_hull_meV_per_atom": 11, "band_gap_eV": 0.0, "states_at_fermi_level_per_eV_per_atom": 0.09, "unenhanced_sommerfeld_coefficient_mJ_per_K2_per_mol_of_atoms": 0.22, "density_g_per_cm3": 3.29, "volume_Å3_per_atom": 24.68, "magnetic_order": "ferromagnetic", "kind_of_order_is_decided_in_this_method": true, "net_moment_μB_per_formula_unit": 13.0, "dimensions_of_bonding": 3, "is_polar": false, "nearest_neighbours_Å": {"Cr–Cl": 2.47, "Mn–Cl": 2.51, "Rb–Cl": 3.51}, "neighbours": {"Rb1": "12 Cl (6 at 3.51 and 6 at 3.52 Å) [RbCl₁₂ cuboctahedron]", "Rb2": "12 Cl (9 at 3.52 and 3 at 3.53 Å) [RbCl₁₂ cuboctahedron]", "Mn": "6 Cl at 2.51 Å [MnCl₆ octahedron]", "Cr": "6 Cl (3 at 2.47 and 3 at 2.49 Å) [CrCl₆ octahedron]", "Cl1": "2 Cr at 2.47 Å (180° apart) and 4 Rb at 3.52 Å", "Cl2": "1 Cr at 2.49 Å, 1 Mn at 2.51 Å (Cr–Cl–Mn 180°) and 4 Rb (1 at 3.51, 2 at 3.52 and 1 at 3.53 Å)"}, "lowest_mixture_of_other_formulas": [{"formula": "RbCrCl3", "space_group": "C2/c", "share_of_atoms": 0.667, "formation_energy_eV_per_atom": -1.752, "structure_is_from": "the Materials Project"}, {"formula": "RbMnCl3", "space_group": "P6_3/mmc", "share_of_atoms": 0.333, "formation_energy_eV_per_atom": -1.933, "structure_is_from": "the Materials Project"}], "energy_above_that_mixture_meV_per_atom": 11}, "structure": {"cell": {"a": 7.042, "c": 8.621}, "sites": [["Rb", "1a", 0, 0, 0], ["Rb", "2d", "1/3", "2/3", 0.334], ["Mn", "1b", 0, 0, 0.5], ["Cr", "2d", "1/3", "2/3", 0.8374], ["Cl", "3e", 0.5, 0, 0], ["Cl", "6i", 0.1674, 0.8326, 0.6688]], "relaxed_in": "r²SCAN+U+rVV10 (U = 1.7 eV on Mn and 1 eV on Cr)", "before_relaxation": {"source": "a calculated one from the Alexandria database", "space_group": "P-3m1", "cell": {"a": 7.124, "c": 8.719}, "sites": [["Rb", "1a", 0, 0, 0], ["Rb", "2d", "1/3", "2/3", 0.3344], ["Mn", "1b", 0, 0, 0.5], ["Cr", "2d", "1/3", "2/3", 0.8369], ["Cl", "3e", 0.5, 0, 0], ["Cl", "6i", 0.1669, 0.8331, 0.6681]]}}, "notes_on_the_results": {"notes": ["Through its 6 Cl, Mn shares corners with 6 Cr. Through its 6 Cl, Cr shares corners with 3 Mn and 3 Cr (Cr–Cl–Cr 180°). That count leaves out Rb.", "The Cr ions lie on a symmetry axis and, by a rough count from the net moment, may have their d level partly filled, and no run started from a Jahn–Teller distortion that alternates from ion to ion. So r²SCAN+U+rVV10 could have missed a gap that needs such a distortion, or an order of the orbitals or charges.", "Occupations of the d shells' natural orbitals, out of 1 for each spin, with U = 1 eV on Cr and 1.7 eV on Mn: Mn, majority 1.00 × 3, 0.98 × 2 and minority 0.09 × 2, 0.03 × 3; Cr, majority 0.99 × 3, 0.65 × 2 and minority 0.12 × 2, 0.04 × 3.", "The electrons with a U may settle in several states, and this is the lowest that a search found in this cell.", "Its Fermi level lies about 0.8 eV above a gap of about 0.8 eV, with 2 electrons between them for every 15 atoms, and about 1.1 eV below a gap of about 1.1 eV, with 2 holes between them for every 15 atoms.", "The crystal comes out as a metal with its U, which suits insulators: a U favours moments, and an order of charges or orbitals that would open a gap can be missed."]}, "run_times": {"relaxation_and_ground_state": ["The learned potential PET-OMat, first guess at the structure, which DFT may not use (15 atoms): 9 s on 4 vCPUs (AMD EPYC).", "r²SCAN+U+rVV10 single point, 12 runs (15 atoms, spin-polarised): from 20 s (18 k-points, light settings) to 52 s (36 k-points) on 4 vCPUs (Intel Xeon), summing to 7.8 min.", "r²SCAN+U+rVV10 single point, 14 runs (spin-polarised): from 6 s (15 atoms, 100 k-points, light settings) to 3.5 min (60 atoms, 96 k-points) on 16 vCPUs, summing to 11 min.", "r²SCAN+U+rVV10 search for the lowest filling of the orbitals, 2 runs (15 atoms, 9 k-points, spin-polarised, light settings): 26 s to 4.8 min each on 4 vCPUs (Intel Xeon).", "r²SCAN+U+rVV10 relaxation, 2 runs (spin-polarised): 28 s (15 atoms, 135 k-points, 4 steps) and 2.7 min (60 atoms, 36 k-points, 6 steps) on 16 vCPUs (Intel Xeon).", "r²SCAN+U+rVV10 single point, 3 runs (spin-polarised, light settings): from 31 s to 75 s (both of those: 30 atoms, 50 k-points) on 16 vCPUs (Intel Xeon), summing to 2.5 min.", "r²SCAN+U+rVV10 single point with band energies, 3 runs (15 atoms, 384 k-points, spin-polarised): from 29 s (bands at 23 k-points) to 46 s (bands at 104 k-points) on 16 vCPUs (Intel Xeon), summing to 1.9 min.", "Together these used 5.8 vCPU-hours."]}}